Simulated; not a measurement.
{"formula": "MgAuZn4", "space_group": "F-43m", "property": "plasma frequency and Fermi velocity", "method": {"name": "r²SCAN", "program": "The DFT code and BoltzTraP2 26.3.1", "known_error": "In our tests on 28 metals, its plasma frequencies missed the measured ones by 13% in the median and were mostly too high, most of all in the magnets Fe and FeSn, at 1.7 and 2.6 times the measured."}, "notes": ["BoltzTraP2 interpolated the bands from 84 irreducible k-points. The sums over the Fermi surface are at 300 K, without spin–orbit coupling. The plasma frequency is Drude's, unscreened. All electrons are taken to have one mean free path λ, which isn't calculated. Correlations that make electrons heavier are left out."], "structure": {"cell": {"a": 7.145}, "sites": [["Mg", "4a", 0, 0, 0], ["Au", "4c", 0.25, 0.25, 0.25], ["Zn", "16e", 0.6249, 0.6249, 0.6249]], "relaxed_in": "r²SCAN", "starting_structure": "a calculated one from the Alexandria database"}, "values": {"plasma_frequency_eV": 5.74, "rms_fermi_velocity_1e5_m_per_s": 7.07, "resistivity_times_mean_free_path_1e-16_ohm_m2": 12.0}, "ground_state": {"method": "r²SCAN", "program": "dft", "energy_above_hull_meV_per_atom": 49, "magnetic_order": "none"}, "notes_on_the_results": {"notes": ["On their own k-mesh, these sums have 0.38 states per eV and atom at the Fermi level."]}, "run_times": {"this_property": ["r²SCAN single point with band energies, 3 runs (6 atoms, 8×8×8 k-mesh): from 9 s (bands at 35 k-points) to 25 s (bands at 320 k-points) on 4 vCPUs (AMD EPYC), summing to 43 s.", "BoltzTraP2, band interpolation and Boltzmann transport, 2 runs (6 atoms, 2 bands): 9 s (35 irreducible k-points) and 10 s (84 irreducible k-points) on 4 vCPUs (AMD EPYC).", "Together these used 4.1 vCPU-minutes."]}}